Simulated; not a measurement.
{"formula": "RhF4", "space_group": "Cmmm", "property": "electric field gradients and quadrupole couplings", "method": {"name": "r²SCAN+rVV10", "program": "dft", "known_error": "In our tests on 74 crystals, none a known magnet or with a U, 83 quadrupole couplings lay typically 10% from the measured ones, but small ones can be far off, and in four salts with nearly degenerate d orbitals Fe's Mössbauer splittings were mostly 1.6 to 3 times too large."}, "notes": ["The gradients are for atoms at rest. Vzz is the tensor's principal value of largest size. A site's number counts its element's sites in the structure's order.", "The gradients are those of the magnetic state, whose order, uneven filling of the orbitals or slight distortion can give a site a gradient or an asymmetry that the structure's symmetry forbids. Where it makes a site's atoms differ, the largest is given.", "The remaining notes are on the crystal's structure and ground state.", "Without a U, the gap in r²SCAN+rVV10 of a compound with moments on an open d shell can be several times too narrow.", "r²SCAN+rVV10 can choose the wrong magnetic order, or give one to a crystal that really has none."], "caution": "Some of these results are doubtful; see the notes after them.", "structure": {"cell": {"a": 5.705, "b": 7.029, "c": 3.063}, "sites": [["Rh", "2a", 0, 0, 0], ["F", "4h", 0.2175, 0, 0.5], ["F", "4i", 0, 0.2644, 0]], "relaxed_in": "r²SCAN+rVV10", "starting_structure": "a calculated one from the Open Quantum Materials Database"}, "values": {"sites": {"Rh": {"Vzz_1e21_V_per_m2": 22.7, "asymmetry": 0.07}, "F1": {"Vzz_1e21_V_per_m2": -16.9, "asymmetry": 0.67, "Vzz_axis": "along b"}, "F2": {"Vzz_1e21_V_per_m2": -16.2, "asymmetry": 0.92, "Vzz_axis": "along c"}}}, "ground_state": {"method": "r²SCAN+rVV10", "program": "dft", "energy_above_hull_meV_per_atom": 63, "magnetic_order": "antiferromagnetic"}, "notes_on_the_results": {"notes": ["By Löwdin's projections, F1's p orbital along the axis of Vzz holds 1.97 electrons, and the two across it 1.74 each on average; F2's p orbital along the axis of Vzz holds 1.99 electrons, and the two across it 1.74 each on average. These counts move charge from anions to cations, so they compare only between sites with like neighbours, and to about 0.03 electron. In our tests such counts followed large changes of a gradient, but not always those of about 10%.", "Where the asymmetry is near 1, Vzz's sign and axis say little.", "The remaining notes are on the crystal's structure and ground state.", "The crystal lies 63 meV per atom above another structure of this formula, one built by analogy with a form of IrF₄, in space group Fdd2.", "The ground state leaves out spin–orbit coupling, which is strong on Rh, and can change or remove the moments, and with them the order and any gap."]}, "run_times": {"this_property": ["r²SCAN+rVV10 single point with electric field gradients (10 atoms, 768 k-points, spin-polarised): 15 s on 16 vCPUs (Intel Xeon).", "r²SCAN+rVV10 single point (10 atoms, 768 k-points, spin-polarised): 24 s on 16 vCPUs (Intel Xeon).", "Together these used 10 vCPU-minutes."]}}